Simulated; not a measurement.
{"formula": "Ti8Mo2Ir", "space_group": "C2/m", "property": "vacancy", "of": {"defect": "Ti vacancy", "site": ["Ti", "4i", 0.358, 0, 0.7681], "charge": 0}, "method": {"name": "r²SCAN supercell, relaxed in a fixed cell", "program": "dft", "known_error": "In 25 pure metals the vacancy's energy was 0.3 eV from the measured one on average and up to 1.1 eV off; no alloy or metallic compound was checked, and of magnetic compounds only two oxides, whose O vacancies were 0.3 and 0.9 eV too high."}, "notes": ["It is in a supercell of 66 atoms that repeats every 10.4 Å.", "In the compound the chemical potential of Ti is at most its element's, and wherever it is lower, the vacancy costs less by as much.", "An element's sites are numbered in the order in which the structure lists them.", "The values leave out spin–orbit coupling."], "structure": {"cell": {"a": 14.918, "b": 4.562, "c": 5.221, "beta": 91.77}, "sites": [["Ti", "4i", 0.0863, 0, 0.4347], ["Ti", "4i", 0.1791, 0, 0.9307], ["Ti", "4i", 0.358, 0, 0.7681], ["Ti", "4i", 0.4537, 0, 0.2635], ["Mo", "4i", 0.2703, 0, 0.3519], ["Ir", "2a", 0, 0, 0]], "relaxed_in": "r²SCAN", "starting_structure": "a calculated one from the Alexandria database"}, "values": {"formation_energy_with_its_atom_put_in_its_element_eV": 1.6, "the_same_with_no_atom_moved_eV": 2.17, "element_as": "ω-Ti (space group P6/mmm, lower in r²SCAN than its usual form)", "change_of_net_moment_muB": 0.0}, "ground_state": {"method": "r²SCAN", "program": "dft", "energy_above_hull_meV_per_atom": 24, "magnetic_order": "none"}, "notes_on_the_results": {"notes": ["Of the sites that DFT relaxed, the cheapest is Ti3.", "Relaxing moves the nearest atoms: 1 Mo by 0.17 Å inwards; 7 Ti by 0.04 to 0.22 Å inwards.", "A learned potential (PET-OMat) gave DFT its first guesses, and found no other low minimum by pushing the atoms around this vacancy. Also relaxed: Ti1, 0.21 eV higher (its largest move is Ti's 0.57 Å and its shortest new contact is Ti–Ti at 3.52 Å); Ti2, 0.71 eV higher (its largest move is Ti's 0.81 Å and its shortest new contact is Mo–Ti at 2.81 Å). That comparison is only on the relaxation's coarser k-points. Ti4 doesn't count, since on relaxing a neighbour moves into the vacancy."]}, "run_times": {"this_property": ["The learned potential PET-OMat, relaxations of a supercell with a vacancy (65 atoms, 4 defect positions): 34 s on 16 vCPUs (AMD EPYC).", "r²SCAN relaxation in a fixed cell, 12 runs (18 k-points): from 47 s (66 atoms, 5 steps) to 7.4 min (65 atoms, spin-polarised, 7 steps) on 16 vCPUs, summing to 40 min.", "r²SCAN single point, 29 runs: from 12 s (11 atoms, 900 k-points) to 16 min (65 atoms, 18 k-points, spin-polarised) on 16 vCPUs, summing to 2.4 h.", "r²SCAN single point (11 atoms, 108 k-points): 24 s on 4 vCPUs (Intel Xeon).", "Together these used 50 vCPU-hours.", "Its runs, timed or not, include those on the perfect crystal, but not any shared ones behind its element's energy."]}}